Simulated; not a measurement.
{"formula": "SrZnOSe", "space_group": "Pnma", "property": "orbital make-up of the electronic states", "method": {"name": "r²SCAN, with Löwdin's projections of the states", "program": "our DFT code", "known_error": "In our tests on 61 crystals, our DFT code and VASP agreed within 0.05 eV on a centre and 1 point on a share nine times in ten, but another choice of orbitals often changes a share by 10 to 60% of itself, and typically moves a centre by 0.1 eV, or by 0.3 for an early metal's d and 0.7 for a metal's p."}, "notes": ["Our DFT code projects the states on free atoms' orbitals, made orthogonal by Löwdin's method, and our own script averages over energy, so counts and shares are approximate.", "A shell's centre is the mean energy of the middle 80% of its filled states, over all its element's atoms, and its marks are the means around their 10% and 90% points. Its count includes its share of the bonds, so a formally empty shell has one too.", "What a shell has below the lowest energy that is counted, as in the 2s bands of N, O and F, is left out, so its count can be short.", "In our tests against measurement (in arXiv:1505.05245 and arXiv:2007.11150), r²SCAN put the d states of Zn and Cd 1.6 to 3.2 eV too high.", "Energies are from the valence-band top, and states are counted down to −12 eV, or −17 for Zn 3d. A shell may have gaps between its marks, so its centre is a mean and needn't be a level. Weight in a distant band can pull a mark far out, and the centre too.", "The shares of the highest filled and the lowest empty state are means over any states that are degenerate with them. Those within 0.3 eV can differ, since a flatter band nearby can outweigh that state.", "The empty d shell of Sr is projected on for the shares, and not for the counts.", "The d shell of Sr is wide enough to take in part of the neighbours' states, so its weight in the filled states can be too high.", "These states are calculated without spin–orbit coupling, which would split Se 4p.", "The remaining notes are on the crystal's structure and ground state.", "The gap in r²SCAN is typically 20 to 30% too narrow, by our tests."], "caution": "Some of these results are doubtful; see the notes after them.", "values": {"filled_shells": {"Zn 3d": {"electrons_per_atom": 9.9, "centre_eV": -5.5, "lower_mark_eV": -6.0, "upper_mark_eV": -4.2}, "O 2p": {"electrons_per_atom": 5.4, "centre_eV": -2.25, "lower_mark_eV": -5.2, "upper_mark_eV": -0.8}, "Se 4p": {"electrons_per_atom": 5.3, "centre_eV": -1.5, "lower_mark_eV": -3.7, "upper_mark_eV": -0.5}}, "shares_within_0.3_eV_of_the_valence_band_top_percent": {"Se 4p": 66, "O 2p": 23, "Zn 3d": 7, "Sr 4d": 2, "the rest": 2}, "shares_within_0.3_eV_of_the_conduction_band_bottom_percent": {"Se 4p": 7, "O 2p": 3, "Sr 4d": 3, "the rest": 87}, "shares_of_the_highest_filled_state_percent": {"Se 4p": 76, "O 2p": 17, "Zn 3d": 5, "the rest": 1}, "shares_of_the_lowest_empty_state_percent": {"Se 4p": 4, "Sr 4d": 2, "O 2p": 2, "the rest": 92}}, "structure": {"cell": {"a": 6.13, "b": 4.053, "c": 13.537}, "sites": [["Sr", "4c", 0.2424, 0.25, 0.1017], ["Zn", "4c", 0.161, 0.25, 0.8108], ["O", "4c", 0.3392, 0.25, 0.6934], ["Se", "4c", 0.2423, 0.25, 0.413]], "relaxed_in": "r²SCAN", "starting_structure": "a calculated one from the Open Quantum Materials Database"}, "ground_state": {"method": "r²SCAN", "program": "our DFT code", "energy_above_hull_meV_per_atom": 21, "magnetic_order": "none"}, "notes_on_the_results": {"notes": ["The rest of the states lies in shells that aren't named, such as most elements' outer s, or in no orbital, as between the atoms. At the conduction-band bottom it is so large that the named shells are a poor description. Most metals' empty p shells aren't projected on, so their neighbours' counts and shares take in part of that weight.", "The remaining notes are on the crystal's structure and ground state.", "Another structure of this formula, one from OQMD in space group P6_3mc, lies 21 meV per atom below the crystal."]}, "run_times": {"this_property": ["Our DFT code, r²SCAN single point with density of states, 2 runs (16 atoms, 72 k-points, 504-point k-mesh for the density of states): 32 s each on 16 vCPUs.", "Of these, the runs added for the analysis of the shells (methods run: r²SCAN) used 8.5 vCPU-minutes.", "Of these, the runs added for the analysis of the band edges (methods run: r²SCAN) used 8.5 vCPU-minutes.", "A calculation may also rest on runs that weren't added for it."]}}